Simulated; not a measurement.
{"formula": "Ga2O3", "space_group": "C2/m", "property": "point defect", "of": {"defect": "interstitial Ga"}, "method": {"name": "r²SCAN supercell at one k-point, searched from several starting structures in PBEsol, relaxed in VASP, given its energies by single points in our DFT code, corrected for its size, and set against HSE06's band edges, with VASP's changes of energy in a larger supercell of 160 atoms", "program": "VASP 6.6.1 for the supercells' structures, with our DFT code for their energies, our DFT code for the band edges and the permittivity, and pydefect 0.10.1 for the correction", "known_error": "This sort of defect wasn't checked systematically, but donors' levels deeper than 0.1 eV were 0.4 eV from measured ones on average, and anion vacancies' 0.6 eV; formation energies were 0.5 eV off for Schottky and Frenkel pairs, nearly all in halides, and a like calculation of neutral oxygen vacancies was 0.8 eV off; those tests had no larger supercell. All those tests but the oxygen vacancies' had VASP's energies for the supercells, and not our DFT code's. The cells weren't relaxed again in our DFT code, which would usually change the energies only slightly."}, "notes": ["Charges from +3 to +1 were calculated, in a supercell of 80 atoms whose images lie 9.5 Å apart. There, at one mean-value k-point, away from Γ, VASP relaxed 24 defect structures with PBEsol, and then, with r²SCAN, the best at each charge that the defect held. A relaxation stops, often at its first step in the second functional, once it is predicted to gain under 4 meV more in the first or 8 meV in the second, and that gain is counted. One that runs out of steps may have up to 50 meV left. The size correction (after Kumagai and Oba) uses a static permittivity of 10.0 to 12.4 by axis.", "The remaining notes are on the crystal's structure and ground state.", "The gap in r²SCAN is typically 20 to 30% too narrow, by our tests."], "caution": "Some of these results are doubtful; see the notes after them.", "structure": {"cell": {"a": 12.255, "b": 3.039, "c": 5.808, "beta": 103.81}, "sites": [["Ga", "4i", 0.0905, 0, 0.2948], ["Ga", "4i", 0.3413, 0, 0.1855], ["O", "4i", 0.1642, 0, 0.6092], ["O", "4i", 0.1733, 0, 0.0635], ["O", "4i", 0.4963, 0, 0.7562]], "relaxed_in": "r²SCAN", "starting_structure": "a measured one from the Crystallography Open Database"}, "values": {"host_band_gap_eV": 4.18, "stable_charges": null, "transition_levels": [{"charges": "+3/+1", "above_valence_band_eV": null, "below_conduction_band_eV": null}], "formation_energy_with_fermi_level_at_valence_band_top_eV": {"+3": -5.97, "+1": 0.96}, "formation_energy_with_fermi_level_in_mid_gap_eV": 0.3, "growth_for_these_energies": {"favours_the_defect": "most", "chemical_potentials_from_elements_at_0_K_eV": {"Ga": -0.18}, "in_equilibrium_with": ["solid GaO from our own calculations"]}, "opposite_growth": {"chemical_potentials_from_elements_at_0_K_eV": {"Ga": -3.57}, "in_equilibrium_with": ["O₂ gas at 1000 K and 1 bar"], "adds_to_formation_energy_eV": 3.39}}, "ground_state": {"method": "r²SCAN", "program": "our DFT code", "energy_above_hull_meV_per_atom": 0, "magnetic_order": "none"}, "notes_on_the_results": {"notes": ["Aligned by the mean electrostatic potential, HSE06's valence-band top lies 0.85 eV below r²SCAN's, and its conduction-band bottom 0.33 eV above r²SCAN's, whose gap is 3.00 eV with the supercell's settings. Unless it is said below, a deep level stays put while those edges move, so its depth changes by that edge's shift.", "The formation energies and levels are from single points in our DFT code with r²SCAN, at the same k-point, on the structures that VASP relaxed: the perfect cell's and the defect's at charges of +3, +2 and +1. The elements' energies are our DFT code's too, as the chemical potentials are. The structures, the spins, the orbitals that decide which states count, the band masses, the changes in the larger supercell and the relaxation that follows a capture are VASP's. So are r²SCAN's own gap and band edges above.", "With r²SCAN, VASP also relaxed the states that are stable or nearly so in a larger supercell, of 160 atoms whose images lie 12.2 Å apart, and corrected them likewise. That changed their energies by +0.29 eV at +3, −0.31 eV at +2 and −0.13 eV at +1. The results include those changes, while the structures, the relaxation that follows a capture and any other state's energy are the first cell's. Counting from the valence-band top, the first cell alone gave (+3/+1) unsettled at 3.67 eV; (+1/0) shallow, about 0.03 eV from the conduction-band bottom by a hydrogen-like model. Not all of that is settled. A still larger cell might move (+3/+1) and the formation energy by up to as much again, either way.", "At a charge of +3, it has 4 O at 1.75 to 1.90 Å, and one Ga atom has moved 1.5 Å away from it. At a charge of +1, it has 4 O at 1.93 to 2.13 Å and 1 Ga at 2.28 Å, and one Ga atom has moved 1.0 Å away from it.", "From its element at 0 K, whatever else that would form, it costs 0.18 eV less.", "The following capture's numbers are only for information, and aren't settled, since the energy of one of its two charges isn't. At a charge of +1 the defect can capture a hole from the valence-band top, which frees 3.17 eV. The atoms then move, by 4.9 amu^½ Å in mass-weighted distance, and give 0.91 eV to phonons, so the emission peaks at 2.26 eV. Of that relaxation, 0.35 eV is the correction for the cell's size, mostly for the ions' polarisation beyond it. The motion and its forces are only those within the cell. By the forces that set off that motion, the phonons' mean energy is 69 meV, and so the Huang–Rhys factor is 13. That makes the band 0.59 eV wide at half its height in the cold, and 0.63 eV at 300 K. The two states' parabolas cross 1.4 eV up, which is the classical barrier to capture without light. Any error in HSE06's gap passes into these energies. This capture is at the level (+2/+1), 3.17 eV above the valence-band top and 1.01 eV below the conduction-band bottom. That isn't among the levels above, since the state at a charge of +2 seems to miss being stable by 0.30 eV (which isn't settled) where it comes nearest. In that state, with one unpaired electron, it has 4 O at 1.82 to 1.89 Å, and one Ga atom has moved 1.1 Å away from it. Stiff modes rule the phonons' mean energy, and far softer ones the atoms' motion, so that Huang–Rhys factor can't be trusted. The hole is taken from its band's edge, though by this method it first traps itself in this crystal, by 0.67 eV, which would lower the zero-phonon line by as much. In our tests in GaN, this method's emission peaks were 0.15 to 0.9 eV too low.", "No run was made at a negative charge, since the search stops where PBEsol shows no level of the defect's own for more electrons, so such a state isn't ruled out.", "This method gives each carrier all of its band edge's move from r²SCAN to HSE06, or none of it, though a carrier may really take a part. Carriers in a wide orbital are given all of it, which raises the calculated state by 0.3 eV at a charge of +2, and may be too much. So the energy at a charge of +2 turns on that, and isn't settled. That leaves the list of stable charges and the level (+3/+1) unsettled.", "No charge more negative than +1 was calculated. The defect may rearrange again to take more carriers, so which of those are stable isn't known.", "These numbers aren't settled, and are only for information. The charges that came out stable are +3, +1 and 0. With the Fermi level at the valence-band top, the formation energy came out at −2.21 eV at a charge of +2 and 5.11 eV at 0. Counted from the valence-band top, the runs put the level (+3/+1) at 3.46 eV and the level (+1/0) at 4.15 eV.", "O₂ is taken as no richer than at 1000 K and 1 bar, and all else is at 0 K. With the Fermi level less than 1.99 eV above the valence-band top its energy is below zero, so it would form until it had pushed the Fermi level back.", "The size correction reaches 1.9 eV in the first supercell, so the energy at a charge of +3 is less sure. Each charge's spin was chosen in PBEsol, at a k-point that splits degenerate levels, so a higher one may be the true one. Only its likeliest places were calculated, so a lower one may have been missed. Only the nearest neighbours are listed, so longer bonds may be left out. HSE06 often makes so wide a gap too narrow, by a few tenths of an eV or, in the widest, by over 2 eV, so levels may lie further from one edge or both than is given, and one just inside the true gap may be missed. The edges' error also passes into the formation energies of charged states, and of those with a shallow or localised carrier."]}, "run_times": {"this_property": ["Our DFT code, r²SCAN single point, 5 runs: from 14 s (10 atoms, 96 k-points) to 74 s (80 atoms, 1 k-point) on 4 vCPUs (Intel Xeon), summing to 2.9 min.", "Our DFT code, HSE06 single point with band energies (10 atoms, 72 k-points, bands at 5 k-points): 32 s on 16 vCPUs (Intel Xeon).", "Our DFT code, r²SCAN single point with band energies (10 atoms, 200 k-points, bands at 4 k-points): 5 s on 4 vCPUs (Intel Xeon).", "Our DFT code, r²SCAN DFPT Γ-point phonons, permittivity and Born charges with their ground state (10 atoms, 96 k-points, further k-points of its own for the field's response): 20 s on 16 vCPUs (Intel Xeon).", "pydefect, finite-size charge corrections, 32 runs: 2 to 3 s each on 4 vCPUs, summing to 75 s.", "Its runs, timed or not, include those on the perfect crystal, and any on an element, but not those behind its hull of competing phases."]}}